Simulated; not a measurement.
{"formula": "Pu7GeBr12", "space_group": "R-3", "property": "orbital make-up of the electronic states", "method": {"name": "r²SCAN+U (U = 1 eV on Pu), with Löwdin's projections of the states", "program": "dft", "known_error": "We haven't tested it with a U on an f shell, and without a U another choice of orbitals often changes a share by 10 to 60% of itself, and typically moves a centre by 0.1 eV, or by 0.3 for an early metal's d and 0.7 for a metal's p."}, "notes": ["The DFT code projects the states on free atoms' orbitals, made orthogonal by Löwdin's method, and our own script averages over energy, so counts and shares are approximate.", "A shell's centre is the mean energy of the middle 80% of its filled states, over all its element's atoms, and its marks are the means around their 10% and 90% points. Its count includes its share of the bonds, so a formally empty shell has one too.", "Energies are from the Fermi level, and states are counted down to −12 eV, or −17 for Pu 6d, Ge 4s, Ge 4p and Br 4p. A shell may have gaps between its marks, so its centre is a mean and needn't be a level. Weight in a distant band can pull a mark far out, and the centre too.", "The U lowers the filled states of the shell that it acts on and raises the empty ones, so these figures depend on its size.", "In reality the 5f states of Pu are much changed by spin–orbit coupling and by correlation, which are left out, so their figures are only a rough guide.", "Densities of states are of both spins, and are converged to about 5%, except beside narrow peaks and in dips. Those at the Fermi level are averaged over about 0.1 eV, so beside a steep edge they take in its tail.", "The rest of the states lies in shells that aren't named, such as most elements' outer s, or in no orbital, as between the atoms. Most metals' empty p shells aren't projected on, so their neighbours' counts and shares take in part of that weight.", "The d shell of Pu is wide enough to take in part of the neighbours' states, so its weight in the filled states and at the Fermi level can be too high.", "These states are calculated without spin–orbit coupling, which would split Br 4p.", "The remaining notes are on the crystal's structure and ground state.", "The ground state's moments on plutonium are the spins alone, without the orbital moments that spin–orbit coupling brings. The real moments on plutonium, and their order, may be quite different, and in many such metals they vanish.", "r²SCAN+U can choose the wrong magnetic order, or give one to a crystal that really has none."], "caution": "The crystal's structure or ground state is in some doubt; see the notes after the results.", "values": {"filled_shells": {"Pu 6d": {"electrons_per_atom": 1.5, "centre_eV": null, "lower_mark_eV": null, "upper_mark_eV": -1.0}, "Pu 5f": {"electrons_per_atom": 5.7, "centre_eV": -1.14, "lower_mark_eV": -1.9, "upper_mark_eV": -0.3}, "Ge 4s": {"electrons_per_atom": 1.2, "centre_eV": -8.09, "lower_mark_eV": -8.1, "upper_mark_eV": -6.8}, "Ge 4p": {"electrons_per_atom": 3.0, "centre_eV": -1.71, "lower_mark_eV": -2.4, "upper_mark_eV": -1.3}, "Br 4p": {"electrons_per_atom": 5.3, "centre_eV": -5.0, "lower_mark_eV": -5.8, "upper_mark_eV": -4.3}}, "states_at_the_fermi_level_per_eV_per_atom": 0.68, "mean_states_per_eV_per_atom_in_ranges_from_the_fermi_level": {"−1.5 to 0 eV": 1.12, "−0.3 to 0 eV": 0.97, "0 to 0.3 eV": 0.44, "0 to 1.5 eV": 0.55}, "shares_at_the_fermi_level_percent": {"Pu 5f": 87, "Pu 6d": 9, "Br 4p": 2, "Ge 4p": 1, "the rest": 1}, "states_at_the_fermi_level_per_eV_per_atom_of_its_element": {"Pu 6d": 0.17, "Pu 5f": 1.69, "Ge 4s": 0.002, "Ge 4p": 0.11, "Br 4p": 0.026}}, "structure": {"cell": {"a": 15.407, "c": 10.692}, "sites": [["Pu", "3a", 0, 0, 0], ["Pu", "18f", 0.042, 0.1734, 0.3415], ["Ge", "3b", 0, 0, 0.5], ["Br", "18f", 0.0243, 0.5824, 0.1603], ["Br", "18f", 0.0434, 0.1732, 0.8298]], "relaxed_in": "r²SCAN+U (U = 1 eV on Pu)", "starting_structure": "a calculated one from the Alexandria database"}, "ground_state": {"method": "r²SCAN+U", "program": "dft", "energy_above_hull_meV_per_atom": 0, "magnetic_order": "ferromagnetic"}, "notes_on_the_results": {"notes": ["Part of Pu 6d lies far down, among the s bands, which pull its lower mark down to −10.7 eV, and can pull its centre too, which comes out at −4.58 eV, so neither is given as a value.", "Within 1.5 eV of the Fermi level the density of states, per eV and atom and averaged over about 0.1 eV, is highest (3.09) at the lower end of that range. Unaveraged, it is under 0.002, as in a gap or a very light band, from about −0.72 to −0.37 eV.", "The remaining notes are on the crystal's structure and ground state.", "The lowest calculated mixture of competing phases rests on the fitted energy of Pu, with which that metal's compounds can be off by 1 eV for each of its atoms. Alloys and other metal-rich compounds of Pu are left out in r²SCAN+U, and one of them might lower the mixture.", "The electrons with a U may settle in several states, and this is the lowest that a search found in this cell.", "The crystal comes out as a metal with its U, which suits insulators: a U favours moments, and an order of charges or orbitals that would open a gap can be missed.", "Spin–orbit coupling takes the ground state's density of states at the Fermi level from 0.68 to 0.83 per eV per atom."]}, "run_times": {"this_property": ["r²SCAN+U single point with density of states (20 atoms, 5×5×5 k-mesh, 8×8×8 k-mesh for the density of states, spin-polarised): 5.3 min on 16 vCPUs (Intel Xeon)."]}}